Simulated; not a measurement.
{"property": "adsorption energy", "adsorbate": "MoCl5", "adsorbate_name": "molybdenum pentachloride", "adsorbate_formula": "Cl5Mo", "surface": "bare β-Mo₂N(001)", "series": ["Adsorption of compounds of Mo on bare β-Mo₂N(001), changing the ligands", "Adsorption of MoCl5 on the bare (100) faces of cubic nitrides and carbides, changing the compound"], "definition": "The energy of the slab with one adsorbate, less those of the relaxed clean slab and the free adsorbate, so that a negative one means binding. It has no zero-point, thermal or spin–orbit term.", "method": "Plane-wave PAW DFT, with a dipole correction and Gaussian smearing of 0.2 eV, extrapolated to none. r²SCAN+rVV10 relaxed the slabs at a cutoff of 570 eV with a shifted 2×2 mesh, and their energies are single points with a Γ-centred 3×3 mesh. rev-vdW-DF2 and vdW-DF2 each relaxed the lowest structure and its references again, with no search of its own (so a looser form may be lower in it) and with the slab scaled to its own lattice, at 510 eV (570 for vdW-DF2). The free adsorbate is in a box, at Γ with 0.01 eV of smearing. The DFT code's cutoffs are the middle of a smooth edge, and its single points have its search for lower electronic states. Its runs with the adsorbate are spin-polarised, with a free moment.", "slab": "The slab was cut from the bulk crystal, with 4 atomic layers. The lowest 2 are held at the bulk's places. The best arrangements from annealing with the learned potential PET-MAD-S were at most 0.01 eV lower in DFT. Its cell has 64 Mo and 32 N, and one adsorbate on one side, which is 0.69 per nm².", "search": "The learned potential PET-MAD with D3 and another learned potential proposed poses from 208 starts and 48 further moves. DFT took a few steps in 10 trials, and went on to relax 3. The search was for the whole molecule, and didn't look for its reactions, whose products may lie much lower. Starts were put in contact, so a barrier may lie between the gas and a structure here.", "known_errors": "Against 5 measured energies of small molecules on RuO₂, IrO₂ and TiN, r²SCAN+rVV10 failed our check. It missed them by 0.47 eV on average (41% of their mean), mostly binding too strongly. The other methods' errors in the energies were 31% in rev-vdW-DF2, 17% in vdW-DF2 and 36% in RPBE. None of those adsorbates had Cl or Mo. Against the RPA on its own structures, on Cu, Ru, Mo and TiN, r²SCAN+rVV10 bound molecules more strongly by 0.42 eV on average (44%, in 38 cases), and atoms and radicals by 0.45 eV (12%, in 17). rev-vdW-DF2 did so by 21% and 13%. In 70 random cases, two searches that were at least as thorough as this one differed by over 0.05 eV in five (by up to 1.2 eV, or about 50%), and in a sixth only one of them found a minimum with the molecule whole. So a lower structure is missed in a few per cent or more. In 25 cases, 1.3 to 2 times the area moved the energy by 0.02 eV on average (1%), and 0.19 at most. On ten metallic faces two more held layers moved CO's and O's energies by 0.06 eV on average (2%), and by 0.13 at most.", "notes": ["Relaxed again without the adsorbate, the slab ended magnetic, and 0.07 eV below its first state in r²SCAN+rVV10, and the energies count from that lower one.", "The energies here count from a higher, metastable form."], "adsorption_energy_eV": {"r²SCAN+rVV10": -7.23, "rev-vdW-DF2": -6.48, "vdW-DF2": -5.39}, "agreement": "The 3 functionals agree on the sign. They span 1.84 eV, or 25% of r²SCAN+rVV10's value.", "log10_of_the_desorption_rate_per_s": {"about": "Only an estimate, which takes the binding energy for the barrier. Its prefactor of 1e16 per second is assumed, and could be off by two or three powers of ten. Each 0.1 eV of error in the energy is about another, and r²SCAN+rVV10 mostly binds too strongly, so the true rate is probably higher, and may lie outside the range. A reaction may come first.", "150 °C": {"r²SCAN+rVV10": -70, "range_over_the_functionals": [-70, -48]}, "300 °C": {"r²SCAN+rVV10": -48, "range_over_the_functionals": [-48, -31]}}, "in_r²SCAN+rVV10": {"geometry": {"about": "A bond here is a distance within 0.4 Å of the sum of two covalent radii, or 0.3 Å with H.", "binding": "4 of its Cl are each bonded to 1 Mo of the surface; its Mo is bonded to 4 Mo of the surface.", "bonds_to_the_surface": {"adsorbate Cl (which had bonds to 1 Mo) to surface Mo (which had 3 N among its neighbours)": {"ang": [2.43, 2.43], "bond_index_ICOBI": [0.47, 0.47]}, "adsorbate Cl (which had bonds to 1 Mo) to surface Mo (which had 2 N among its neighbours)": {"ang": [2.43, 2.43], "bond_index_ICOBI": [0.44, 0.44]}, "adsorbate Mo (which had bonds to 5 Cl) to surface Mo (which had 3 N among its neighbours)": {"ang": [2.98, 2.98], "bond_index_ICOBI": [0.36, 0.36]}, "adsorbate Mo (which had bonds to 5 Cl) to surface Mo (which had 2 N among its neighbours)": {"ang": [3.07, 3.07], "bond_index_ICOBI": [0.3, 0.3]}}, "height_of_its_lowest_Mo_over_the_outermost_Mo_and_N_ang": 2.08, "its_most_changed_bonds_free_and_adsorbed_ang": {"Mo–Cl": [[2.222, 2.456], [2.235, 2.455], [2.306, 2.444], [2.307, 2.445]]}, "largest_move_in_the_slab_but_for_H_ang": {"N": 0.16}, "shortest_distance_to_its_periodic_images_ang": 8.56}, "parts_of_the_energy_eV": {"straining_the_slab": 0.6, "straining_the_adsorbate": 2.34, "joining_the_two_in_those_shapes": -10.17}, "rVV10's_term_within_the_whole_eV": -0.84, "bader_charges_e": {"net_on_the_adsorbate's_atoms": -1.51, "at_its_closest_bonds_before_and_after": {"adsorbate Cl (which had bonds to 1 Mo)": [-0.39, -0.58], "surface Mo (which had 3 N among its neighbours)": [0.94, 1.05], "adsorbate Mo (which had bonds to 5 Cl)": [2.08, 1.34], "surface Mo (which had 2 N among its neighbours)": [0.62, 0.83]}}, "dipole_of_the_free_adsorbate_debye": 0.6, "work_function_clean_and_covered_eV": [3.79, 5.09], "d_band_centre_of_the_clean_site_from_the_fermi_level_eV": {"Mo": -0.35}, "moments_muB": {"free_adsorbate": 1.0, "clean_slab": 2.86, "slab_with_the_adsorbate": 5.43, "of_which_on_the_adsorbate_by_hirshfeld": 1.63, "largest_on_an_atom_of_the_slab": {"Mo": 0.52}}, "vibrations": {"about": "Harmonic and unscaled. The slab is fixed but for atoms bonded to the adsorbate (unless 6.5 or more times as heavy as their partner), so some modes are partly the slab's. The zero-point change is with all of it fixed. The adsorbed list has only modes with over 12% of their kinetic energy on the adsorbate. Modes against the surface are rough, and those under 100 cm⁻¹ aren't listed.", "free_per_cm": [442, 415, 394, 383, 321, 184, 177, 175, 147, 123], "adsorbed_per_cm": [340, 325, 320, 312, 304, 263, 261, 247, 235, 212, 209, 174, 165, 160, 154, 150, 146, 145, 145, 137, 122, 113, 112], "change_of_zero_point_energy_on_adsorption_eV": 0.04}, "other_relaxed_structures": [{"binding": "Its Mo is bonded to 1 Mo and 1 N of the surface; 2 of its Cl are each bonded to 1 Mo of the surface; 2 of its Cl are each bonded to 2 Mo of the surface.", "closest_bonds": ["adsorbate Mo (which had bonds to 5 Cl) to surface Mo (which had 2 N among its neighbours), 2.45 Å", "adsorbate Cl (which had bonds to 1 Mo) to surface Mo (which had 3 N among its neighbours), 2.46 Å"], "moment_muB": 3.93, "energy_from_the_same_zero_eV": -6.65}, {"binding": "It is split into Cl4Mo (bonded to the surface's Mo and N) and Cl (bonded to the surface's Mo). Within the adsorbate 1 Mo–Cl bond opened.", "moment_muB": 4.21, "energy_from_the_same_zero_eV": -6.34}], "structure": {"about": "In Å, from the slab's nearest atom, with z along the outward normal.", "cell_ang": [[12.014, 0.0, 0.0], [0.0, 12.014, 0.0], [0.0, 0.0, 27.0]], "adsorbate": ["Mo -1.45 1.46 2.15", "Cl -1.45 1.46 4.52", "Cl 0.27 3.18 2.34", "Cl -3.18 -0.26 2.34", "Cl -3.18 3.19 2.40", "Cl 0.27 -0.26 2.40"], "nearest_atoms_of_the_slab": ["Mo 0.00 0.00 0.00", "Mo -2.91 2.93 0.00", "Mo 0.05 2.96 -0.07", "Mo -2.95 -0.03 -0.07", "N -1.45 4.54 0.11", "N -4.53 1.47 0.10", "N 1.62 1.46 0.10", "N -1.45 -1.61 0.11", "Mo -6.02 -0.07 -0.07", "Mo 3.11 3.00 -0.07", "Mo -2.99 -3.10 -0.07", "Mo 0.08 6.02 -0.07", "Mo -5.96 2.96 -0.17", "Mo 0.05 -3.04 -0.17", "Mo 3.05 -0.03 -0.17", "Mo -2.95 5.97 -0.17"]}}, "as_the_other_functionals_relaxed_it": {"rev-vdW-DF2": {"lattice_longer_by_percent": 0.3, "bond_from_its_Cl_to_Mo_ang": 2.42}, "vdW-DF2": {"lattice_longer_by_percent": 2.9, "bond_from_its_Cl_to_Mo_ang": 2.49}}, "orbital_levels_from_the_vacuum_eV": {"about": "An empty level within 1.2 eV of the vacuum is left out.", "r²SCAN+rVV10": {"free_adsorbate": {"highest_filled": -6.44, "lowest_empty": -5.95}}}, "runs_below": "They are those on the slab with its adsorbate, and any that ran out of memory. The references' had like inputs, and are left out with their warnings. The first steps were stopped after six on purpose, which the DFT code can call a failure.", "run_times": ["relaxations with a learned potential, and not DFT (102 atoms): 22 s on one shared H100.", "search for poses with the learned potential PET-MAD-S 1.6.0 and D3 (102 atoms): 823 s on 16 vCPUs (Intel Xeon).", "r²SCAN+rVV10 first steps from several poses in the DFT code, 3 runs (102 atoms): 3,532 to 7,767 s each on 16 vCPUs (Intel Xeon).", "r²SCAN+rVV10 relaxation, 2 runs (102 atoms): 852 to 1,859 s each on 16 vCPUs (AMD EPYC, Intel Xeon).", "run in the DFT code that needed more memory: 478 s on 16 vCPUs (AMD EPYC).", "r²SCAN+rVV10 forces at displaced structures, for vibrations, in the DFT code (102 atoms): 10,817 s on 32 vCPUs (Intel Xeon).", "r²SCAN+rVV10 single point, 3 runs (102 atoms): 937 to 2,545 s each on 32 vCPUs (AMD EPYC, Intel Xeon).", "run in the DFT code that needed more memory: 681 s on 8 vCPUs (Intel Xeon).", "rev-vdW-DF2 relaxation (102 atoms): 358 s on 16 vCPUs (Intel Xeon).", "rev-vdW-DF2 single point (102 atoms): 317 s on 32 vCPUs (Intel Xeon).", "vdW-DF2 relaxation (102 atoms): 518 s on 16 vCPUs (AMD EPYC).", "vdW-DF2 single point (102 atoms): 426 s on 32 vCPUs (Intel Xeon)."]}